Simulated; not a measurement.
{"formula": "RbSn2BrCl4", "space_group": "I4/mcm", "property": "Mössbauer parameters", "of": {"nucleus": "119Sn"}, "method": {"name": "r²SCAN+rVV10", "program": "dft", "known_error": "In our tests its isomer shifts missed 27 measured ones by 0.12 mm/s on average, and its splittings were typically a quarter off, and too large for tin(II)."}, "notes": ["The parameters are for atoms at rest. Velocities are for the γ ray of 23.87 keV. The splitting has the sign of eQVzz, for the excited level's tabulated quadrupole moment Q of −132 mb (Stone, IAEA, INDC(NDS)-0833, 2021).", "The isomer shift is against CaSnO₃ or SnO₂, from the density at the nucleus by a straight line that is fitted to the measured shifts of 27 sites. How well it ranks similar crystals hasn't been tested.", "Spin–orbit coupling is left out, which can move the gradients at and beside Sn. In our tests it moved some heavy elements' by next to nothing, and Bi's in Bi₂Se₃ by over half.", "Where the asymmetry is near 1, the signs and Vzz's axis say little.", "The remaining notes are on the crystal's structure and ground state.", "The gap of a halide in r²SCAN+rVV10 is typically 25 to 35% too narrow, by our tests."], "values": {"sites": {"Sn": {"isomer_shift_mm_per_s": 3.91, "quadrupole_splitting_mm_per_s": -1.22, "Vzz_1e21_V_per_m2": 12.9, "asymmetry": 0.95, "Vzz_axis": "at right angles to c"}}}, "structure": {"cell": {"a": 8.198, "c": 14.1}, "sites": [["Rb", "4a", 0, 0, 0.25], ["Sn", "8h", 0.1769, 0.6769, 0], ["Br", "4c", 0, 0, 0], ["Cl", "16l", 0.1701, 0.6701, 0.3671]], "relaxed_in": "r²SCAN+rVV10", "starting_structure": "a calculated one, made by putting other elements into a structure from the Materials Project or the Crystallography Open Database and relaxing it with the learned potential PET-OMat"}, "ground_state": {"method": "r²SCAN+rVV10", "program": "dft", "energy_above_hull_meV_per_atom": 14, "magnetic_order": "none"}, "notes_on_the_results": {"notes": ["By Löwdin's projections, Sn's valence shell holds 1.90 s and 1.42 p electrons, of which the p orbital along the axis of Vzz holds 0.42 electrons, and the two across it 0.50 each on average. These counts move charge from anions to cations, so they compare only between sites with like neighbours, and to about 0.03 electron. In our tests an imbalance of under 0.2 electron followed the gradient poorly. In a few test crystals an s electron was worth about +3.6 mm/s of shift, and a p electron −0.4."]}, "run_times": {"this_property": ["r²SCAN+rVV10 single point with electric field gradients (16 atoms, 5×5×5 k-mesh): 37 s on 4 vCPUs (Intel Xeon).", "r²SCAN+rVV10 single point (16 atoms, 5×5×5 k-mesh): 53 s on 4 vCPUs (Intel Xeon).", "Together these used 6.0 vCPU-minutes."]}}